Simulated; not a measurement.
{"formula": "Hf2Mn2Si2C", "space_group": "C2/m", "property": "electric field gradients and quadrupole couplings", "method": {"name": "r²SCAN", "program": "dft", "known_error": "In our tests on 74 crystals, none a known magnet or with a U, 83 quadrupole couplings lay typically 10% from the measured ones, but small ones can be far off, and in four salts with nearly degenerate d orbitals Fe's Mössbauer splittings were mostly 1.6 to 3 times too large."}, "notes": ["The gradients are for atoms at rest. Vzz is the tensor's principal value of largest size. A coupling is the size of eQVzz/h, for the isotope's tabulated quadrupole moment Q (Stone, IAEA, INDC(NDS)-0833, 2021).", "Spin–orbit coupling is left out, which can move the gradients at and beside Hf. In our tests it moved some heavy elements' by next to nothing, and Bi's in Bi₂Se₃ by over half.", "The gradients are those of the magnetic state, whose order, uneven filling of the orbitals or slight distortion can give a site a gradient or an asymmetry that the structure's symmetry forbids. Where it makes a site's atoms differ, the largest is given. An NQR line leaves out the hyperfine field of that order, which would split it.", "The remaining notes are on the crystal's structure and ground state.", "r²SCAN can give a metal moments that are too large, or that the real one lacks, and can choose the wrong order."], "caution": "Some of these results are doubtful; see the notes after them.", "values": {"sites": {"Hf": {"Vzz_1e21_V_per_m2": -5.25, "asymmetry": 0.88, "isotope": "177Hf", "quadrupole_coupling_size_MHz": 428, "highest_NQR_line_MHz": 84.1}, "Mn": {"Vzz_1e21_V_per_m2": -3.58, "asymmetry": 0.78, "Vzz_axis": "along a", "isotope": "55Mn", "quadrupole_coupling_size_MHz": 28.5, "highest_NQR_line_MHz": 7.82}, "Si": {"Vzz_1e21_V_per_m2": 2.83, "asymmetry": 0.41}, "C": {"Vzz_1e21_V_per_m2": -2.44, "asymmetry": 0.32}}}, "structure": {"cell": {"a": 10.159, "b": 3.589, "c": 6.458, "beta": 125.12}, "sites": [["Hf", "4i", 0.4353, 0, 0.7109], ["Mn", "4i", 0.2075, 0, 0.0942], ["Si", "4i", 0.1406, 0, 0.6686], ["C", "2a", 0, 0, 0]], "relaxed_in": "r²SCAN", "starting_structure": "a calculated one from the Alexandria database"}, "ground_state": {"method": "r²SCAN", "program": "dft", "energy_above_hull_meV_per_atom": 118, "magnetic_order": "antiferromagnetic"}, "notes_on_the_results": {"notes": ["By Löwdin's projections, Mn's d orbitals hold 5.92 electrons, and dxy + dx²−y² − (dxz + dyz)/2 − dz² is +0.11, with z along the axis of Vzz. These counts move charge from anions to cations, so they compare only between sites with like neighbours, and to about 0.03 electron. A positive imbalance makes Vzz more positive, but uneven p orbitals, which aren't counted, often outweigh it.", "At Hf, Si and C, a coarser mesh of k-points may change the gradient by up to a quarter, or by 0.04 × 10²¹ V/m² where it is small.", "Where the asymmetry is near 1, Vzz's sign and axis say little."]}, "run_times": {"this_property": ["r²SCAN single point with electric field gradients, 2 runs (14 atoms, spin-polarised): 92 s (540 k-points) and 1.8 min (960 k-points) on 16 vCPUs.", "r²SCAN single point (14 atoms, 540 k-points, spin-polarised): 87 s on 16 vCPUs (AMD EPYC).", "Together these used 77 vCPU-minutes."]}}